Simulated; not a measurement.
{"formula": "Na3Pa2PuTe6", "space_group": "C2/m", "property": "magnetic ground state among collinear orders", "method": {"name": "r²SCAN+rVV10", "program": "dft", "known_error": "On compounds of Ce, Yb and the actinides in our tests, it told rightly whether a magnet has a net moment or is an antiferromagnet in 29 of 41, and gave moments to 30 of 43 that have no magnetic order."}, "notes": ["The moments are spins alone, and a site's is that within a sphere whose radius is about 0.4 of its atom's shortest bond.", "A label such as Te1 counts that element's sites, in the structure's order.", "The values with spin–orbit coupling rest on a further run, with no atom moved and the spins started along c. All the others leave it out. A small change in an actinide's spin doesn't show that the coupling matters little.", "Few compounds of Pa have been made, so a missing competing phase is likelier than usual.", "A partly filled 5f shell has several states in r²SCAN, and a calculation can end in one that is up to 0.1 eV per atom above the lowest, with another gap and another ranking of the magnetic orders.", "The moments on protactinium and plutonium are the spins alone, without the orbital moment, which opposes the spin and is usually as large or larger. The real moments on protactinium and plutonium, and their order, may be quite different, or they may vanish. With five 5f electrons plutonium's real moment is about 1 μB at most, and with six it is zero, so a larger spin here doesn't mean a larger real moment.", "The ground state's band edges weren't searched for again with spin–orbit coupling, so its gap with that may be too wide. The ground state's two gaps alone don't show whether spin–orbit coupling has inverted the bands."], "caution": "Some of these results are doubtful; see the notes after them.", "values": {"magnetic_order": "antiferromagnetic", "kind_of_order_is_decided_in_this_method": false, "net_moment_μB_per_formula_unit": 0.0, "site_moments_μB": {"Pa": [1.35, -1.35], "Pu": [5.28, -5.28], "Te1": [0.05, -0.05], "Te2": [0.05, -0.05]}, "with_spin_orbit": {"sizes_of_spin_moments_μB": {"Pa": 1.23, "Pu": 5.07}}, "without_it_on_the_same_k_points": {"sizes_of_spin_moments_μB": {"Pa": 1.35, "Pu": 5.28}}}, "structure": {"cell": {"a": 7.605, "b": 13.172, "c": 8.007, "beta": 108.46}, "sites": [["Na", "2a", 0, 0, 0], ["Na", "4g", 0, 0.3353, 0], ["Pa", "4h", 0, 0.1668, 0.5], ["Pu", "2d", 0, 0.5, 0.5], ["Te", "4i", 0.2426, 0, 0.7434], ["Te", "8j", 0.2504, 0.3307, 0.7433]], "relaxed_in": "r²SCAN+rVV10", "starting_structure": "a calculated one from the Alexandria database"}, "ground_state": {"method": "r²SCAN+rVV10", "program": "dft", "energy_above_hull_meV_per_atom": 13}, "notes_on_the_results": {"notes": ["By their coarse meshes of k-points, the list's energies can be several meV off.", "The magnetic order is undecided, since the lowest states are too close to rank with confidence. One of them has a net moment of 9.0 μB per formula unit, and the values are for another. Spins are parallel out to 7.61 Å, and opposed in all of the Pa–Pa pairs at 8.01 Å and in all of the Pa–Pu pairs at 8.01 Å. The spins form alternating (001) layers, 7.6 Å apart.", "This is the lowest state found from 14 collinear starts. The list's distances and energies, per Pa or Pu atom, are from rougher runs with fewer k-points, on the structure relaxed from parallel spins. With the full k-points, and relaxed only where that promised a gain, this state lies 0.7 meV per Pa or Pu atom below parallel spins. Relaxing this order promised next to no gain, so its structure is the one to which the parallel start relaxed. The list leaves out further states, from +52 up.", "In r²SCAN+rVV10, a gap as narrow as this crystal's is often half the real one, or less."]}}